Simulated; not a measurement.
{"formula": "Ta2Ir2In", "space_group": "P4/mbm", "property": "Bader charges", "method": {"name": "r²SCAN, with Bader's analysis of the density", "program": "our DFT code", "known_error": "In our tests on over 100 crystals, our DFT code's and VASP's mean charges of an element differed by 0.01 e in the median, and by about 0.3 e at most, in perchlorates, where our DFT code's match a calculation with all the electrons."}, "notes": ["A Bader charge is not an oxidation state: in a salt it's usually smaller, and in an alloy it also counts how the atoms share the space.", "Our own script averages the atoms' charges, and gives any maximum of the density on a bond between two like atoms of a non-metal or metalloid to those atoms.", "Electrons between the atoms, as in an electride, count as an atom's unless the density has a maximum there.", "The values leave out spin–orbit coupling."], "structure": {"cell": {"a": 7.726, "c": 2.925}, "sites": [["Ta", "4g", 0.1611, 0.6611, 0], ["Ir", "4h", 0.369, 0.869, 0.5], ["In", "2b", 0, 0, 0.5]], "relaxed_in": "r²SCAN", "starting_structure": "a calculated one from the Alexandria database"}, "values": {"mean_charges_e": {"Ta": 1.43, "Ir": -1.5, "In": 0.14}, "mean_basin_volumes_Å3": {"Ta": 13.4, "Ir": 20.5, "In": 19.3}}, "ground_state": {"method": "r²SCAN", "program": "our DFT code", "energy_above_hull_meV_per_atom": 46, "magnetic_order": "none"}, "run_times": {"this_property": ["Our DFT code, r²SCAN single point with Bader charges (10 atoms, 500 k-points): 25 s on 4 vCPUs (AMD EPYC)."]}}